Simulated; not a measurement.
{"material": "RhSn₂ on ZnO(10-10)", "family": "contacts to zinc oxide and gallium oxide", "design": {"semiconductor": "ZnO", "face": "(10-10)", "contact": "RhSn2"}, "name": "RhSn₂ on ZnO(10-10)", "semiconductor": "ZnO", "semiconductor_face": "(10-10)", "contact": "RhSn2", "contact_structure": "relaxed from COD 1523795", "contact_space_group": "I4/mcm", "spin": "none, so any magnetic order is left out", "terminating_element": null, "segregated_element": null, "method": "Periodic cells of alternating semiconductor and contact, each with two interfaces and its own orientation of the contact, which takes the strain. The learned potential PET-MAD chose each cell's endings and arrangement. Our DFT code then relaxed all but the semiconductor's middle in r²SCAN (PAW, 480 eV). A barrier joins r²SCAN's Fermi level to the bulk's HSE06 band edges through the electrostatic potential in that middle, with spin–orbit coupling in the valence edge. It and the interface energy are means of the cell's two interfaces. The interface energy is against the bulk semiconductor and the strained contact, whose strain energy is the learned potential's, at the chemical potentials given, which are in the middle of any range that is left free, and against the pure element for any added atoms. That with no reservoir has each cell at the potentials that favour it least, of those that the two crystals allow. A relaxation has settled once its forces are under 0.12 eV/Å and the next step promises under 0.03 eV, or once they are under 0.35 eV/Å and two steps have gained under 0.03 eV.", "check_against_measurements": {"summary": "This method failed its comparison with measurements on such contacts. Against published electron barriers of 28 contacts on ZnO and β-Ga₂O₃, it was 0.57 eV off (root mean square), and 0.28 eV too low on average. The difference between two contacts was 0.75 eV off, which is worse than the 0.25 eV of predicting none, as it makes barriers vary with the metal far more than measured ones do. Compounds and interface energies are unchecked. That comparison came before the search was made to favour stoichiometric faces, and a rerun of most of its cases was still worse than predicting none. The calculated gaps of ZnO and β-Ga₂O₃ are only 2.50 and 4.19 eV, against a measured 3.35 (as quoted in Allen's thesis, University of Canterbury, 2008) and 4.88 (as quoted by Mock et al., Physical Review B 96, 245205, 2017), so hole barriers are probably too low. So these values are this method's, and aren't known to be a real contact's.", "properties": {}}, "notes": ["every interface is clean and at 0 K; the search lets the outer 3 to 4 Å of each crystal mix, which for a reactive metal can take up most or all of the contact, as that may be only 11 Å thick", "the search is short and can miss the lowest arrangement, and the barriers have no image lowering or band bending", "the k-mesh is shifted to leave out the zone's centre, so states at a band's very edge aren't sampled; a negative barrier means that the Fermi level lies in the band, and its size is rough", "VASP supplied the band edges' small steps from the k-mesh to the true extrema, and the spin–orbit shift", "in choosing the cells, any more or less O than a stoichiometric face has was priced at whichever end of the semiconductor's range of chemical potentials favours it least"], "caution": "Some of these results are doubtful; see the notes after them.", "electron_barrier_eV": 0.11, "hole_barrier_eV": 2.39, "hse06_band_gap_eV": 2.5, "interface_energy_J_per_m2": 1.02, "interface_energy_with_no_reservoir_J_per_m2": 1.1, "values_are": "means over the cells", "cells_without_a_result": 0, "barrier_standard_error_eV": 0.16, "barrier_standard_error_is": "from the 0.27 eV by which such a contact's cells usually scatter", "chemical_potentials_against_the_elements_eV": {"Zn": -1.64, "O": -1.64, "Rh": -0.66, "Sn": -0.33}, "cells": [{"contact_face": "(112)", "contact_strains_percent": [6.8, -2.7], "area_angstrom2": 50.8, "formula": "O48Rh10Sn20Zn48", "electron_barrier_eV": 0.22, "hole_barrier_eV": 2.28, "interface_energy_J_per_m2": 0.86, "rough_electron_barriers_at_the_semiconductors_upper_and_lower_faces_from_the_field_in_its_middle_eV": [0.36, 0.09], "k_mesh": [6, 4, 1], "largest_force_eV_per_angstrom": 0.096, "relaxation_settled": true, "thickest_mixed_layer_angstrom": 0.0, "contact_atoms": 30, "contact_atoms_over_3.6_angstrom_from_the_semiconductors": 19, "structure_from_the_learned_potential": {"lattice_angstrom": [[0.0, 5.226, 0.0], [-9.716, 0.0, 0.0], [0.172, 2.403, 35.171]], "species": ["Sn", "Sn", "Rh", "Rh", "Sn", "Sn", "Rh", "Rh", "Sn", "Sn", "Sn", "Zn", "Zn", "O", "O", "O", "Zn", "O", "Zn", "Zn", "Zn", "O", "O", "Zn", "O", "O", "O", "Zn", "Zn", "O", "O", "O", "Zn", "Zn", "Zn", "Zn", "O", "Zn", "O", "Zn", "O", "Zn", "O", "Zn", "O", "Zn", "O", "Zn", "O", "Zn", "O", "Zn", "O", "Zn", "O", "Zn", "O", "Zn", "O", "Zn", "O", "Zn", "O", "Zn", "O", "Zn", "O", "Zn", "O", "Zn", "O", "Zn", "O", "Zn", "O", "Zn", "O", "Zn", "O", "Zn", "O", "Zn", "O", "Zn", "Zn", "Zn", "O", "O", "O", "Zn", "Zn", "O", "O", "O", "Zn", "Zn", "Zn", "O", "O", "Zn", "O", "Zn", "O", "O", "O", "Zn", "Zn", "Sn", "Sn", "Sn", "Rh", "Rh", "Sn", "Sn", "Rh", "Rh", "Sn", "Sn", "Sn", "Sn", "Rh", "Sn", "Sn", "Rh", "Sn", "Sn"], "cartesian_positions_angstrom": [[-3.303, 4.066, -15.283], [-6.66, 4.064, -15.249], [-2.921, 1.463, -15.429], [-7.653, 1.43, -15.356], [-9.681, 0.041, -13.981], [-4.841, 1.397, -13.511], [-2.465, 5.219, -12.969], [-7.152, 5.262, -12.916], [-8.095, 2.642, -12.425], [-1.63, 2.62, -12.429], [-4.841, 3.939, -12.23], [-1.655, 5.203, -10.529], [-8.06, 5.215, -10.51], [-1.613, 3.155, -10.297], [-8.105, 3.174, -10.282], [-4.857, 3.353, -10.126], [-4.868, 0.049, -9.689], [-9.72, 0.533, -9.51], [-9.717, 2.512, -9.369], [-3.19, 2.61, -9.3], [-6.529, 2.621, -9.293], [-3.138, 0.639, -9.266], [-6.585, 0.65, -9.25], [-9.718, 5.196, -7.594], [-9.718, 3.209, -7.529], [-3.23, 3.232, -7.445], [-6.486, 3.237, -7.438], [-3.179, 5.205, -7.37], [-6.54, 5.208, -7.358], [-4.857, 0.615, -6.549], [-8.17, 0.623, -6.54], [-1.553, 0.621, -6.543], [-1.588, 2.6, -6.528], [-8.131, 2.601, -6.528], [-4.857, 2.602, -6.52], [-4.858, 0.001, -4.647], [-4.858, 3.249, -4.674], [-1.609, 0.003, -4.655], [-1.618, 3.248, -4.682], [-8.108, 0.003, -4.653], [-8.098, 3.249, -4.68], [-6.478, 2.62, -3.74], [-6.478, 0.64, -3.74], [-3.239, 2.62, -3.74], [-3.239, 0.64, -3.74], [0.0, 2.62, -3.74], [0.0, 0.64, -3.74], [-3.239, 0.008, -1.87], [-3.239, 3.253, -1.87], [0.0, 0.008, -1.87], [0.0, 3.253, -1.87], [-6.478, 0.008, -1.87], [-6.478, 3.253, -1.87], [-4.858, 2.62, -0.935], [-4.858, 0.64, -0.935], [-1.619, 2.62, -0.935], [-1.619, 0.64, -0.935], [-8.097, 2.62, -0.935], [-8.097, 0.64, -0.935], [-1.619, 0.008, 0.935], [-1.619, 3.253, 0.935], [-8.097, 0.008, 0.935], [-8.097, 3.253, 0.935], [-4.858, 0.008, 0.935], [-4.858, 3.253, 0.935], [-3.239, 2.62, 1.87], [-3.239, 0.64, 1.87], [0.0, 2.62, 1.87], [0.0, 0.64, 1.87], [-6.478, 2.62, 1.87], [-6.478, 0.64, 1.87], [0.0, 0.008, 3.74], [0.0, 3.253, 3.74], [-6.478, 0.008, 3.74], [-6.478, 3.253, 3.74], [-3.239, 0.008, 3.74], [-3.239, 3.253, 3.74], [-1.615, 2.627, 4.676], [-1.618, 0.643, 4.675], [-8.103, 2.623, 4.666], [-8.098, 0.642, 4.672], [-4.856, 2.613, 4.646], [-4.858, 0.637, 4.664], [-4.849, 5.209, 6.509], [-1.595, 5.229, 6.526], [-8.12, 5.229, 6.524], [-4.85, 3.232, 6.524], [-8.135, 3.249, 6.549], [-1.598, 3.247, 6.567], [-6.493, 2.597, 7.389], [-3.23, 2.601, 7.441], [-3.233, 0.62, 7.448], [-6.473, 0.62, 7.431], [0.002, 0.643, 7.5], [-9.718, 2.63, 7.556], [-3.18, 5.187, 9.275], [-6.501, 5.187, 9.261], [-6.481, 3.217, 9.261], [-3.282, 3.203, 9.331], [0.007, 5.253, 9.361], [-9.72, 3.266, 9.46], [-4.922, 2.465, 10.179], [-4.842, 0.504, 10.241], [-1.624, 0.698, 10.244], [-8.064, 0.698, 10.217], [-8.05, 2.743, 10.408], [-1.672, 2.754, 10.446], [-4.712, 4.521, 12.088], [-7.984, 0.478, 12.384], [-1.528, 0.53, 12.419], [-6.99, 3.148, 12.752], [-2.354, 3.195, 12.893], [-4.737, 1.774, 13.488], [-9.532, 3.088, 13.855], [-7.456, 1.698, 15.161], [-2.735, 1.698, 15.308], [-6.453, 4.297, 15.134], [-3.188, 4.322, 15.22], [-9.675, 0.303, 15.793], [-5.008, 1.582, 16.665], [-2.027, 0.171, 17.529], [-8.248, 2.78, 17.494], [-1.573, 2.784, 17.53], [-7.185, 0.179, 17.509], [-5.031, 3.964, 18.43], [-9.699, 5.24, 19.288]]}, "structure_relaxed_in_r2scan": {"lattice_angstrom": [[0.0, 5.226, 0.0], [-9.716, 0.0, 0.0], [0.14, 2.398, 35.117]], "species": ["Sn", "Sn", "Rh", "Rh", "Sn", "Sn", "Rh", "Rh", "Sn", "Sn", "Sn", "Zn", "Zn", "O", "O", "O", "Zn", "O", "Zn", "Zn", "Zn", "O", "O", "Zn", "O", "O", "O", "Zn", "Zn", "O", "O", "O", "Zn", "Zn", "Zn", "Zn", "O", "Zn", "O", "Zn", "O", "Zn", "O", "Zn", "O", "Zn", "O", "Zn", "O", "Zn", "O", "Zn", "O", "Zn", "O", "Zn", "O", "Zn", "O", "Zn", "O", "Zn", "O", "Zn", "O", "Zn", "O", "Zn", "O", "Zn", "O", "Zn", "O", "Zn", "O", "Zn", "O", "Zn", "O", "Zn", "O", "Zn", "O", "Zn", "Zn", "Zn", "O", "O", "O", "Zn", "Zn", "O", "O", "O", "Zn", "Zn", "Zn", "O", "O", "Zn", "O", "Zn", "O", "O", "O", "Zn", "Zn", "Sn", "Sn", "Sn", "Rh", "Rh", "Sn", "Sn", "Rh", "Rh", "Sn", "Sn", "Sn", "Sn", "Rh", "Sn", "Sn", "Rh", "Sn", "Sn"], "cartesian_positions_angstrom": [[-3.325, 4.044, -15.282], [-6.624, 4.068, -15.235], [-2.868, 1.445, -15.407], [-7.622, 1.443, -15.31], [-9.699, 0.045, -13.986], [-4.848, 1.401, -13.513], [-2.494, 5.22, -12.971], [-7.139, 5.259, -12.913], [-8.112, 2.654, -12.42], [-1.628, 2.616, -12.418], [-4.841, 3.927, -12.252], [-1.661, 5.219, -10.537], [-8.067, 5.228, -10.513], [-1.606, 3.184, -10.287], [-8.116, 3.2, -10.267], [-4.857, 3.365, -10.133], [-4.87, 0.082, -9.788], [-9.727, 0.547, -9.503], [-9.72, 2.529, -9.368], [-3.191, 2.63, -9.317], [-6.528, 2.64, -9.316], [-3.152, 0.657, -9.267], [-6.577, 0.667, -9.252], [-9.72, 5.203, -7.609], [-9.719, 3.221, -7.511], [-3.23, 3.244, -7.442], [-6.487, 3.248, -7.436], [-3.183, 5.218, -7.398], [-6.536, 5.22, -7.386], [-4.858, 0.625, -6.542], [-8.166, 0.627, -6.537], [-1.558, 0.626, -6.539], [-1.594, 2.604, -6.537], [-8.126, 2.606, -6.538], [-4.858, 2.61, -6.533], [-4.858, 0.003, -4.663], [-4.858, 3.25, -4.666], [-1.608, 0.003, -4.671], [-1.618, 3.248, -4.67], [-8.108, 0.003, -4.669], [-8.098, 3.248, -4.67], [-6.478, 2.62, -3.74], [-6.478, 0.64, -3.74], [-3.239, 2.62, -3.74], [-3.239, 0.64, -3.74], [0.0, 2.62, -3.74], [0.0, 0.64, -3.74], [-3.239, 0.008, -1.87], [-3.239, 3.253, -1.87], [0.0, 0.008, -1.87], [0.0, 3.253, -1.87], [-6.478, 0.008, -1.87], [-6.478, 3.253, -1.87], [-4.858, 2.62, -0.935], [-4.858, 0.64, -0.935], [-1.619, 2.62, -0.935], [-1.619, 0.64, -0.935], [-8.097, 2.62, -0.935], [-8.097, 0.64, -0.935], [-1.619, 0.008, 0.935], [-1.619, 3.253, 0.935], [-8.097, 0.008, 0.935], [-8.097, 3.253, 0.935], [-4.858, 0.008, 0.935], [-4.858, 3.253, 0.935], [-3.239, 2.62, 1.87], [-3.239, 0.64, 1.87], [0.0, 2.62, 1.87], [0.0, 0.64, 1.87], [-6.478, 2.62, 1.87], [-6.478, 0.64, 1.87], [0.0, 0.008, 3.74], [0.0, 3.253, 3.74], [-6.478, 0.008, 3.74], [-6.478, 3.253, 3.74], [-3.239, 0.008, 3.74], [-3.239, 3.253, 3.74], [-1.615, 2.624, 4.689], [-1.618, 0.641, 4.668], [-8.103, 2.62, 4.679], [-8.098, 0.639, 4.666], [-4.856, 2.61, 4.658], [-4.857, 0.633, 4.659], [-4.848, 5.206, 6.524], [-1.594, 5.228, 6.537], [-8.115, 5.226, 6.536], [-4.851, 3.231, 6.518], [-8.13, 3.246, 6.546], [-1.598, 3.246, 6.562], [-6.49, 2.593, 7.416], [-3.231, 2.599, 7.461], [-3.23, 0.618, 7.447], [-6.473, 0.615, 7.435], [0.005, 0.648, 7.49], [-9.716, 2.632, 7.571], [-3.174, 5.191, 9.296], [-6.5, 5.186, 9.288], [-6.468, 3.213, 9.27], [-3.282, 3.208, 9.328], [0.012, 5.27, 9.372], [-9.716, 3.282, 9.448], [-4.908, 2.47, 10.221], [-4.838, 0.507, 10.238], [-1.618, 0.718, 10.241], [-8.06, 0.714, 10.225], [-8.048, 2.757, 10.417], [-1.668, 2.767, 10.444], [-4.737, 4.535, 12.112], [-8.031, 0.475, 12.402], [-1.549, 0.536, 12.424], [-7.009, 3.178, 12.761], [-2.418, 3.209, 12.878], [-4.793, 1.772, 13.518], [-9.585, 3.091, 13.863], [-7.425, 1.698, 15.106], [-2.678, 1.71, 15.244], [-6.418, 4.311, 15.144], [-3.227, 4.337, 15.22], [-9.644, 0.298, 15.823], [-4.941, 1.543, 16.7], [-2.093, 0.191, 17.506], [-8.244, 2.787, 17.46], [-1.534, 2.798, 17.488], [-7.208, 0.191, 17.488], [-5.016, 4.001, 18.372], [-9.678, 5.262, 19.216]]}}, {"contact_face": "(110)", "contact_strains_percent": [2.8, -5.0], "area_angstrom2": 50.8, "formula": "O47Rh16Sn29Zn47", "electron_barrier_eV": 0.17, "hole_barrier_eV": 2.33, "interface_energy_J_per_m2": 1.1, "rough_electron_barriers_at_the_semiconductors_upper_and_lower_faces_from_the_field_in_its_middle_eV": [-0.12, 0.47], "k_mesh": [6, 4, 1], "largest_force_eV_per_angstrom": 0.097, "relaxation_settled": true, "thickest_mixed_layer_angstrom": 1.0, "contact_atoms": 45, "contact_atoms_over_3.6_angstrom_from_the_semiconductors": 30, "structure_from_the_learned_potential": {"lattice_angstrom": [[0.0, 5.226, 0.0], [-9.716, 0.0, 0.0], [1.068, 2.06, 39.386]], "species": ["Sn", "Sn", "Sn", "Sn", "Sn", "Sn", "Rh", "Rh", "Rh", "Rh", "Sn", "Sn", "Zn", "Zn", "O", "O", "Zn", "Zn", "O", "O", "O", "Zn", "O", "O", "Zn", "Zn", "Zn", "O", "Zn", "O", "O", "O", "Zn", "Zn", "Zn", "O", "Zn", "O", "Zn", "O", "Zn", "O", "Zn", "O", "Zn", "O", "Zn", "O", "Zn", "O", "Zn", "O", "Zn", "O", "Zn", "O", "Zn", "O", "Zn", "O", "Zn", "O", "Zn", "O", "Zn", "O", "Zn", "O", "Zn", "O", "Zn", "O", "Zn", "O", "Zn", "O", "Zn", "O", "Zn", "O", "Zn", "O", "Zn", "Zn", "Zn", "O", "O", "O", "O", "O", "Zn", "O", "Zn", "Zn", "Zn", "Zn", "Zn", "O", "O", "O", "O", "O", "Zn", "O", "Zn", "Sn", "Zn", "Sn", "Sn", "Rh", "Rh", "Rh", "Rh", "Sn", "Sn", "Sn", "Sn", "Sn", "Sn", "Sn", "Sn", "Rh", "Rh", "Rh", "Rh", "Sn", "Sn", "Sn", "Sn", "Sn", "Sn", "Sn", "Sn", "Rh", "Rh", "Rh", "Rh", "Sn", "Sn"], "cartesian_positions_angstrom": [[-7.31, 1.675, -14.639], [-5.696, 4.168, -14.617], [-2.388, 4.258, -14.436], [-0.902, 1.589, -14.396], [-9.054, 4.27, -12.919], [-3.918, 1.542, -12.849], [-4.081, 4.147, -12.485], [-8.869, 1.654, -12.464], [-6.459, 0.342, -12.432], [-1.635, 2.898, -11.772], [-6.512, 2.952, -11.636], [-1.636, 0.257, -10.845], [-8.001, 0.129, -10.246], [-4.974, 0.048, -10.197], [-5.062, 3.246, -10.006], [-7.899, 3.335, -10.001], [-0.059, 2.681, -9.629], [-3.16, 2.704, -9.59], [-0.032, 0.615, -9.41], [-3.229, 0.639, -9.417], [-6.481, 0.663, -9.095], [-6.501, 2.581, -8.82], [-0.028, 3.214, -7.649], [-3.208, 3.233, -7.635], [-0.025, 5.198, -7.531], [-3.214, 5.219, -7.529], [-6.483, 5.235, -7.246], [-6.479, 3.291, -7.086], [-1.614, 2.609, -6.624], [-1.618, 0.622, -6.577], [-8.187, 0.642, -6.517], [-4.776, 0.646, -6.52], [-4.716, 2.624, -6.49], [-8.246, 2.619, -6.489], [-4.848, 0.006, -4.643], [-4.838, 3.258, -4.643], [-1.62, 0.004, -4.686], [-1.619, 3.234, -4.742], [-8.107, 0.004, -4.641], [-8.117, 3.257, -4.643], [-6.478, 2.62, -3.74], [-6.478, 0.64, -3.74], [-3.239, 2.62, -3.74], [-3.239, 0.64, -3.74], [0.0, 2.62, -3.74], [0.0, 0.64, -3.74], [-3.239, 0.008, -1.87], [-3.239, 3.253, -1.87], [0.0, 0.008, -1.87], [0.0, 3.253, -1.87], [-6.478, 0.008, -1.87], [-6.478, 3.253, -1.87], [-4.858, 2.62, -0.935], [-4.858, 0.64, -0.935], [-1.619, 2.62, -0.935], [-1.619, 0.64, -0.935], [-8.097, 2.62, -0.935], [-8.097, 0.64, -0.935], [-1.619, 0.008, 0.935], [-1.619, 3.253, 0.935], [-8.097, 0.008, 0.935], [-8.097, 3.253, 0.935], [-4.858, 0.008, 0.935], [-4.858, 3.253, 0.935], [-3.239, 2.62, 1.87], [-3.239, 0.64, 1.87], [0.0, 2.62, 1.87], [0.0, 0.64, 1.87], [-6.478, 2.62, 1.87], [-6.478, 0.64, 1.87], [0.0, 0.008, 3.74], [0.0, 3.253, 3.74], [-6.478, 0.008, 3.74], [-6.478, 3.253, 3.74], [-3.239, 0.008, 3.74], [-3.239, 3.253, 3.74], [-1.62, 2.623, 4.672], [-1.62, 0.643, 4.67], [-8.093, 2.623, 4.658], [-8.095, 0.646, 4.661], [-4.86, 2.624, 4.663], [-4.862, 0.646, 4.655], [-4.891, 5.206, 6.482], [-8.076, 5.223, 6.5], [-1.621, 5.217, 6.516], [-8.06, 3.244, 6.552], [-4.873, 3.231, 6.563], [-1.62, 3.23, 6.585], [-9.701, 0.633, 7.406], [-3.274, 0.61, 7.401], [-9.679, 2.604, 7.438], [-6.471, 0.624, 7.468], [-3.26, 2.581, 7.468], [-6.472, 2.601, 7.516], [-3.358, 5.143, 9.203], [-9.633, 5.256, 9.26], [-6.498, 5.243, 9.317], [-9.586, 3.249, 9.356], [-3.302, 3.171, 9.397], [-6.46, 3.226, 9.444], [-1.665, 0.6, 9.94], [-8.081, 0.764, 10.17], [-1.616, 2.592, 10.189], [-4.874, 0.562, 10.285], [-4.797, 2.598, 10.612], [-8.025, 2.712, 10.724], [-1.817, 5.161, 11.698], [-5.069, 5.211, 12.376], [-0.754, 2.475, 12.725], [-5.322, 2.609, 13.194], [-8.009, 3.407, 13.287], [-2.973, 1.086, 13.692], [-0.554, 5.01, 13.771], [-7.794, 0.857, 13.801], [-3.064, 3.7, 14.26], [-6.3, 3.729, 15.523], [-4.738, 1.08, 15.675], [-9.432, 3.544, 15.768], [-1.352, 1.11, 15.886], [-3.006, 3.674, 17.227], [-7.82, 1.037, 17.038], [-2.993, 1.061, 18.039], [-7.819, 3.674, 17.92], [-5.418, 2.366, 17.983], [-0.563, 4.951, 18.15], [-5.436, 4.984, 18.754], [-0.534, 2.346, 18.869], [-3.782, 2.414, 20.294], [-8.63, 5.022, 20.299], [-2.189, 4.925, 20.347], [-7.06, 2.316, 20.251], [-0.562, 2.366, 21.844], [-5.418, 4.974, 21.725], [-0.559, 4.974, 22.671], [-5.425, 2.358, 22.479], [-2.979, 1.057, 22.601], [-7.861, 3.669, 22.56], [-2.984, 3.667, 23.479], [-7.865, 1.059, 23.438]]}, "structure_relaxed_in_r2scan": {"lattice_angstrom": [[0.0, 5.226, 0.0], [-9.716, 0.0, 0.0], [1.069, 2.059, 39.419]], "species": ["Sn", "Sn", "Sn", "Sn", "Sn", "Sn", "Rh", "Rh", "Rh", "Rh", "Sn", "Sn", "Zn", "Zn", "O", "O", "Zn", "Zn", "O", "O", "O", "Zn", "O", "O", "Zn", "Zn", "Zn", "O", "Zn", "O", "O", "O", "Zn", "Zn", "Zn", "O", "Zn", "O", "Zn", "O", "Zn", "O", "Zn", "O", "Zn", "O", "Zn", "O", "Zn", "O", "Zn", "O", "Zn", "O", "Zn", "O", "Zn", "O", "Zn", "O", "Zn", "O", "Zn", "O", "Zn", "O", "Zn", "O", "Zn", "O", "Zn", "O", "Zn", "O", "Zn", "O", "Zn", "O", "Zn", "O", "Zn", "O", "Zn", "Zn", "Zn", "O", "O", "O", "O", "O", "Zn", "O", "Zn", "Zn", "Zn", "Zn", "Zn", "O", "O", "O", "O", "O", "Zn", "O", "Zn", "Sn", "Zn", "Sn", "Sn", "Rh", "Rh", "Rh", "Rh", "Sn", "Sn", "Sn", "Sn", "Sn", "Sn", "Sn", "Sn", "Rh", "Rh", "Rh", "Rh", "Sn", "Sn", "Sn", "Sn", "Sn", "Sn", "Sn", "Sn", "Rh", "Rh", "Rh", "Rh", "Sn", "Sn"], "cartesian_positions_angstrom": [[-7.316, 1.669, -14.64], [-5.708, 4.176, -14.616], [-2.39, 4.266, -14.474], [-0.901, 1.584, -14.454], [-9.054, 4.266, -12.886], [-3.936, 1.547, -12.819], [-4.066, 4.151, -12.503], [-8.917, 1.645, -12.48], [-6.458, 0.362, -12.379], [-1.636, 2.927, -11.77], [-6.526, 2.966, -11.613], [-1.619, 0.289, -10.875], [-8.002, 0.151, -10.248], [-4.963, 0.058, -10.204], [-5.06, 3.269, -9.976], [-7.887, 3.36, -9.954], [-0.045, 2.696, -9.653], [-3.162, 2.714, -9.614], [-0.043, 0.626, -9.416], [-3.216, 0.646, -9.429], [-6.477, 0.674, -9.083], [-6.486, 2.59, -8.804], [-0.028, 3.219, -7.639], [-3.207, 3.237, -7.626], [-0.027, 5.203, -7.554], [-3.208, 5.224, -7.558], [-6.481, 5.23, -7.258], [-6.477, 3.291, -7.055], [-1.614, 2.609, -6.634], [-1.618, 0.624, -6.571], [-8.187, 0.642, -6.513], [-4.77, 0.645, -6.516], [-4.709, 2.622, -6.497], [-8.247, 2.619, -6.498], [-4.847, 0.004, -4.658], [-4.837, 3.258, -4.631], [-1.62, 0.003, -4.702], [-1.619, 3.235, -4.728], [-8.108, 0.002, -4.656], [-8.118, 3.257, -4.632], [-6.478, 2.62, -3.74], [-6.478, 0.64, -3.74], [-3.239, 2.62, -3.74], [-3.239, 0.64, -3.74], [0.0, 2.62, -3.74], [0.0, 0.64, -3.74], [-3.239, 0.008, -1.87], [-3.239, 3.253, -1.87], [0.0, 0.008, -1.87], [0.0, 3.253, -1.87], [-6.478, 0.008, -1.87], [-6.478, 3.253, -1.87], [-4.858, 2.62, -0.935], [-4.858, 0.64, -0.935], [-1.619, 2.62, -0.935], [-1.619, 0.64, -0.935], [-8.097, 2.62, -0.935], [-8.097, 0.64, -0.935], [-1.619, 0.008, 0.935], [-1.619, 3.253, 0.935], [-8.097, 0.008, 0.935], [-8.097, 3.253, 0.935], [-4.858, 0.008, 0.935], [-4.858, 3.253, 0.935], [-3.239, 2.62, 1.87], [-3.239, 0.64, 1.87], [0.0, 2.62, 1.87], [0.0, 0.64, 1.87], [-6.478, 2.62, 1.87], [-6.478, 0.64, 1.87], [0.0, 0.008, 3.74], [0.0, 3.253, 3.74], [-6.478, 0.008, 3.74], [-6.478, 3.253, 3.74], [-3.239, 0.008, 3.74], [-3.239, 3.253, 3.74], [-1.62, 2.621, 4.686], [-1.621, 0.64, 4.665], [-8.093, 2.62, 4.669], [-8.094, 0.643, 4.654], [-4.861, 2.621, 4.674], [-4.861, 0.644, 4.647], [-4.887, 5.2, 6.485], [-8.078, 5.22, 6.506], [-1.622, 5.212, 6.526], [-8.059, 3.243, 6.545], [-4.872, 3.226, 6.56], [-1.619, 3.226, 6.584], [-9.704, 0.634, 7.393], [-3.274, 0.607, 7.398], [-9.674, 2.602, 7.463], [-6.467, 0.624, 7.448], [-3.26, 2.576, 7.492], [-6.474, 2.6, 7.536], [-3.357, 5.144, 9.215], [-9.638, 5.258, 9.266], [-6.492, 5.246, 9.312], [-9.573, 3.26, 9.347], [-3.293, 3.169, 9.398], [-6.455, 3.237, 9.435], [-1.664, 0.602, 9.938], [-8.076, 0.802, 10.108], [-1.605, 2.596, 10.219], [-4.878, 0.566, 10.277], [-4.78, 2.588, 10.636], [-8.008, 2.729, 10.735], [-1.836, 5.116, 11.704], [-5.1, 5.187, 12.366], [-0.766, 2.512, 12.743], [-5.342, 2.574, 13.185], [-7.988, 3.438, 13.302], [-3.0, 1.073, 13.652], [-0.504, 5.085, 13.755], [-7.762, 0.895, 13.822], [-3.068, 3.696, 14.232], [-6.294, 3.714, 15.535], [-4.732, 1.058, 15.69], [-9.465, 3.581, 15.778], [-1.364, 1.124, 15.881], [-3.013, 3.672, 17.19], [-7.831, 1.051, 17.084], [-3.031, 1.049, 18.02], [-7.84, 3.687, 17.946], [-5.424, 2.394, 17.967], [-0.601, 4.952, 18.135], [-5.453, 4.991, 18.76], [-0.552, 2.352, 18.862], [-3.793, 2.418, 20.295], [-8.65, 5.025, 20.303], [-2.218, 4.929, 20.349], [-7.072, 2.316, 20.261], [-0.576, 2.374, 21.84], [-5.426, 4.972, 21.746], [-0.55, 4.997, 22.68], [-5.448, 2.35, 22.52], [-2.987, 1.075, 22.589], [-7.879, 3.65, 22.548], [-2.98, 3.676, 23.476], [-7.862, 1.052, 23.448]]}}, {"contact_face": "(100)", "contact_strains_percent": [-1.0, -7.0], "area_angstrom2": 67.7, "formula": "O64Rh15Sn28Zn64", "electron_barrier_eV": -0.08, "hole_barrier_eV": 2.58, "interface_energy_J_per_m2": 1.1, "k_mesh": [4, 2, 1], "largest_force_eV_per_angstrom": 0.08, "relaxation_settled": true, "thickest_mixed_layer_angstrom": 0.0, "contact_atoms": 43, "contact_atoms_over_3.6_angstrom_from_the_semiconductors": 28, "structure_from_the_learned_potential": {"lattice_angstrom": [[-3.239, 5.226, 0.0], [-9.716, -5.226, 0.0], [-2.659, 1.483, 34.942]], "species": ["Rh", "Rh", "Rh", "Rh", "Sn", "Sn", "Sn", "Rh", "Rh", "Sn", "Sn", "Sn", "Zn", "Zn", "O", "O", "Zn", "O", "Zn", "O", "O", "O", "Zn", "O", "Zn", "O", "Zn", "Zn", "Zn", "O", "O", "Zn", "Zn", "O", "Zn", "O", "O", "O", "O", "O", "Zn", "Zn", "Zn", "Zn", "Zn", "O", "Zn", "O", "Zn", "O", "Zn", "O", "Zn", "O", "Zn", "O", "Zn", "O", "Zn", "O", "Zn", "O", "Zn", "O", "Zn", "O", "Zn", "O", "Zn", "O", "Zn", "O", "Zn", "O", "Zn", "O", "Zn", "O", "Zn", "O", "Zn", "O", "Zn", "O", "Zn", "O", "Zn", "O", "Zn", "O", "Zn", "O", "Zn", "O", "Zn", "O", "Zn", "O", "Zn", "O", "Zn", "O", "Zn", "O", "Zn", "O", "Zn", "O", "Zn", "Zn", "Zn", "Zn", "O", "O", "O", "O", "O", "Zn", "Zn", "O", "O", "Zn", "O", "Zn", "Zn", "Zn", "Zn", "O", "O", "O", "Zn", "O", "O", "Zn", "O", "O", "Zn", "O", "Zn", "Zn", "Sn", "Sn", "Sn", "Rh", "Sn", "Sn", "Sn", "Rh", "Rh", "Rh", "Rh", "Sn", "Sn", "Sn", "Sn", "Sn", "Sn", "Sn", "Sn", "Rh", "Rh", "Rh", "Rh", "Sn", "Sn", "Sn", "Sn", "Sn", "Sn", "Sn", "Sn"], "cartesian_positions_angstrom": [[-10.866, -0.61, -14.396], [-6.032, 2.074, -14.27], [-8.461, 0.779, -14.349], [-3.546, 3.306, -14.118], [-2.402, -0.553, -13.075], [-6.376, -0.352, -13.053], [-7.266, -3.906, -12.674], [-9.79, -4.635, -12.594], [-8.588, -1.666, -12.549], [-11.154, -2.436, -12.443], [-7.84, 2.664, -12.229], [-4.454, 1.903, -12.037], [-1.528, -0.024, -10.405], [-11.455, 0.072, -10.368], [-11.375, -1.942, -10.334], [-8.156, -1.953, -10.287], [-8.148, -0.023, -10.285], [-4.821, 3.157, -10.269], [-4.81, -0.03, -10.174], [-4.813, -1.997, -10.14], [-9.778, 0.632, -9.401], [-6.501, 0.588, -9.358], [-9.749, -2.615, -9.371], [-3.13, 0.572, -9.329], [-6.557, -2.613, -9.361], [-9.752, -4.596, -9.277], [-3.173, 2.566, -9.28], [-6.41, 2.566, -9.245], [-9.738, 0.003, -7.496], [-9.731, -1.977, -7.506], [-6.494, -2.004, -7.492], [-6.494, -0.03, -7.442], [-3.203, -0.028, -7.431], [-3.228, 3.224, -7.457], [-3.243, 5.208, -7.421], [-6.46, 3.22, -7.425], [-4.855, 0.602, -6.56], [-8.117, 0.622, -6.562], [-11.333, 0.634, -6.542], [-1.61, 0.631, -6.51], [-8.121, -2.61, -6.542], [-8.117, 2.605, -6.534], [-1.596, 2.61, -6.516], [-4.837, 2.582, -6.502], [-4.859, -0.0, -4.658], [-4.86, -1.98, -4.68], [-1.619, -0.001, -4.639], [-4.856, 3.246, -4.666], [-11.333, 0.011, -4.66], [-11.335, -1.969, -4.67], [-8.1, 0.007, -4.666], [-8.098, -1.975, -4.685], [-6.478, -2.605, -3.74], [-9.716, 0.64, -3.74], [-6.478, 2.62, -3.74], [-6.478, 0.64, -3.74], [-3.239, 2.62, -3.74], [-3.239, 0.64, -3.74], [-9.716, -2.605, -3.74], [-9.716, -4.585, -3.74], [-3.239, 0.008, -1.87], [-6.478, 3.253, -1.87], [-9.716, -5.218, -1.87], [-3.239, 3.253, -1.87], [-9.716, 0.008, -1.87], [-9.716, -1.973, -1.87], [-6.478, 0.008, -1.87], [-6.478, -1.973, -1.87], [-4.858, -2.605, -0.935], [-8.097, 0.64, -0.935], [-4.858, 2.62, -0.935], [-4.858, 0.64, -0.935], [-11.336, -2.605, -0.935], [-1.619, 0.64, -0.935], [-8.097, -2.605, -0.935], [-11.336, 0.64, -0.935], [-1.619, 0.008, 0.935], [-4.858, 3.253, 0.935], [-11.336, 0.008, 0.935], [-11.336, -1.973, 0.935], [-8.097, 0.008, 0.935], [-8.097, -1.973, 0.935], [-4.858, 0.008, 0.935], [-4.858, -1.973, 0.935], [-6.478, 2.62, 1.87], [-6.478, 0.64, 1.87], [-3.239, 2.62, 1.87], [-3.239, 0.64, 1.87], [-9.716, -2.605, 1.87], [-9.716, -4.585, 1.87], [-6.478, -2.605, 1.87], [-9.716, 0.64, 1.87], [-9.716, -5.218, 3.74], [-3.239, 3.253, 3.74], [-9.716, 0.008, 3.74], [-9.716, -1.973, 3.74], [-6.478, 0.008, 3.74], [-6.478, -1.973, 3.74], [-3.239, 0.008, 3.74], [-6.478, 3.253, 3.74], [-4.857, 2.615, 4.651], [-4.858, 0.636, 4.671], [-11.334, -2.61, 4.644], [-1.618, 0.636, 4.669], [-8.094, -2.597, 4.67], [-11.336, 0.646, 4.672], [-4.864, -2.61, 4.663], [-8.099, 0.634, 4.685], [-1.602, -0.012, 6.515], [-4.862, -0.021, 6.517], [-11.321, 0.01, 6.524], [-8.129, 0.006, 6.548], [-11.323, -1.971, 6.514], [-4.849, 3.234, 6.539], [-8.086, -1.977, 6.556], [-4.885, -2.001, 6.558], [-3.231, 0.628, 7.433], [-6.482, 2.57, 7.402], [-3.208, 2.607, 7.424], [-6.476, 0.597, 7.464], [-9.71, -4.595, 7.471], [-9.717, -2.608, 7.44], [-9.738, 0.637, 7.514], [-6.497, -2.612, 7.524], [-3.211, -0.039, 9.253], [-12.898, 0.002, 9.306], [-6.545, -0.046, 9.317], [-9.756, -1.966, 9.296], [-6.487, 3.217, 9.283], [-3.157, 3.229, 9.317], [-9.742, 0.026, 9.398], [-6.511, -2.026, 9.463], [-4.843, 0.627, 10.173], [-4.827, 2.625, 10.15], [-1.62, 0.576, 10.257], [-8.103, 0.591, 10.254], [-8.085, 2.512, 10.259], [-11.372, 0.73, 10.362], [-11.291, -2.606, 10.372], [-8.223, -2.481, 10.415], [-1.35, -0.622, 12.058], [-4.989, 0.279, 12.27], [-11.296, 0.223, 12.465], [-10.016, -2.043, 12.575], [-7.765, -0.786, 12.778], [-6.848, 2.56, 12.751], [-2.661, 2.159, 13.041], [-3.067, -0.341, 14.139], [-0.532, 0.805, 14.183], [-5.506, -1.609, 14.293], [-7.86, -3.073, 14.252], [-5.44, 0.854, 15.267], [-10.146, -1.929, 15.194], [-3.932, 3.625, 15.194], [-8.797, 1.036, 14.95], [-2.31, 1.056, 16.36], [-7.195, -1.499, 16.364], [-6.983, 3.386, 16.347], [-11.794, 0.676, 16.335], [-4.598, 2.226, 17.424], [-9.475, -0.378, 17.283], [-7.071, 0.967, 17.532], [-2.154, 3.5, 17.57], [-9.388, 2.061, 18.49], [-4.533, 4.615, 18.535], [-4.748, -0.192, 18.564], [-9.569, -2.833, 18.474], [-6.343, 2.382, 19.729], [-11.247, -0.278, 19.77], [-7.84, -0.505, 19.636], [-2.838, 2.034, 19.726]]}, "structure_relaxed_in_r2scan": {"lattice_angstrom": [[-3.239, 5.226, 0.0], [-9.716, -5.226, 0.0], [-2.63, 1.479, 35.02]], "species": ["Rh", "Rh", "Rh", "Rh", "Sn", "Sn", "Sn", "Rh", "Rh", "Sn", "Sn", "Sn", "Zn", "Zn", "O", "O", "Zn", "O", "Zn", "O", "O", "O", "Zn", "O", "Zn", "O", "Zn", "Zn", "Zn", "O", "O", "Zn", "Zn", "O", "Zn", "O", "O", "O", "O", "O", "Zn", "Zn", "Zn", "Zn", "Zn", "O", "Zn", "O", "Zn", "O", "Zn", "O", "Zn", "O", "Zn", "O", "Zn", "O", "Zn", "O", "Zn", "O", "Zn", "O", "Zn", "O", "Zn", "O", "Zn", "O", "Zn", "O", "Zn", "O", "Zn", "O", "Zn", "O", "Zn", "O", "Zn", "O", "Zn", "O", "Zn", "O", "Zn", "O", "Zn", "O", "Zn", "O", "Zn", "O", "Zn", "O", "Zn", "O", "Zn", "O", "Zn", "O", "Zn", "O", "Zn", "O", "Zn", "O", "Zn", "Zn", "Zn", "Zn", "O", "O", "O", "O", "O", "Zn", "Zn", "O", "O", "Zn", "O", "Zn", "Zn", "Zn", "Zn", "O", "O", "O", "Zn", "O", "O", "Zn", "O", "O", "Zn", "O", "Zn", "Zn", "Sn", "Sn", "Sn", "Rh", "Sn", "Sn", "Sn", "Rh", "Rh", "Rh", "Rh", "Sn", "Sn", "Sn", "Sn", "Sn", "Sn", "Sn", "Sn", "Rh", "Rh", "Rh", "Rh", "Sn", "Sn", "Sn", "Sn", "Sn", "Sn", "Sn", "Sn"], "cartesian_positions_angstrom": [[-10.946, -0.572, -14.424], [-6.087, 2.108, -14.29], [-8.514, 0.768, -14.422], [-3.574, 3.324, -14.16], [-2.42, -0.508, -13.102], [-6.445, -0.305, -13.082], [-7.287, -3.905, -12.665], [-9.812, -4.59, -12.617], [-8.639, -1.633, -12.53], [-11.205, -2.407, -12.459], [-7.916, 2.729, -12.307], [-4.502, 1.943, -12.06], [-1.494, -0.004, -10.426], [-11.431, 0.123, -10.364], [-11.374, -1.901, -10.342], [-8.157, -1.952, -10.233], [-8.121, -0.042, -10.24], [-4.815, 3.188, -10.259], [-4.778, 0.001, -10.184], [-4.804, -1.966, -10.152], [-9.744, 0.647, -9.38], [-6.477, 0.612, -9.361], [-9.768, -2.602, -9.37], [-3.102, 0.59, -9.331], [-6.53, -2.597, -9.367], [-9.737, -4.579, -9.27], [-3.168, 2.586, -9.294], [-6.413, 2.596, -9.264], [-9.733, 0.01, -7.495], [-9.737, -1.967, -7.488], [-6.484, -1.991, -7.481], [-6.483, -0.02, -7.458], [-3.189, -0.02, -7.451], [-3.224, 3.228, -7.454], [-3.236, 5.212, -7.432], [-6.456, 3.228, -7.423], [-4.842, 0.608, -6.56], [-8.103, 0.627, -6.555], [-11.329, 0.642, -6.534], [-1.605, 0.633, -6.502], [-8.117, -2.603, -6.552], [-8.11, 2.609, -6.537], [-1.598, 2.608, -6.514], [-4.834, 2.586, -6.511], [-4.858, 0.001, -4.669], [-4.859, -1.977, -4.673], [-1.619, -0.004, -4.645], [-4.856, 3.244, -4.663], [-11.334, 0.012, -4.666], [-11.336, -1.967, -4.661], [-8.1, 0.005, -4.673], [-8.098, -1.974, -4.68], [-6.478, -2.605, -3.74], [-9.716, 0.64, -3.74], [-6.478, 2.62, -3.74], [-6.478, 0.64, -3.74], [-3.239, 2.62, -3.74], [-3.239, 0.64, -3.74], [-9.716, -2.605, -3.74], [-9.716, -4.585, -3.74], [-3.239, 0.008, -1.87], [-6.478, 3.253, -1.87], [-9.716, -5.218, -1.87], [-3.239, 3.253, -1.87], [-9.716, 0.008, -1.87], [-9.716, -1.973, -1.87], [-6.478, 0.008, -1.87], [-6.478, -1.973, -1.87], [-4.858, -2.605, -0.935], [-8.097, 0.64, -0.935], [-4.858, 2.62, -0.935], [-4.858, 0.64, -0.935], [-11.336, -2.605, -0.935], [-1.619, 0.64, -0.935], [-8.097, -2.605, -0.935], [-11.336, 0.64, -0.935], [-1.619, 0.008, 0.935], [-4.858, 3.253, 0.935], [-11.336, 0.008, 0.935], [-11.336, -1.973, 0.935], [-8.097, 0.008, 0.935], [-8.097, -1.973, 0.935], [-4.858, 0.008, 0.935], [-4.858, -1.973, 0.935], [-6.478, 2.62, 1.87], [-6.478, 0.64, 1.87], [-3.239, 2.62, 1.87], [-3.239, 0.64, 1.87], [-9.716, -2.605, 1.87], [-9.716, -4.585, 1.87], [-6.478, -2.605, 1.87], [-9.716, 0.64, 1.87], [-9.716, -5.218, 3.74], [-3.239, 3.253, 3.74], [-9.716, 0.008, 3.74], [-9.716, -1.973, 3.74], [-6.478, 0.008, 3.74], [-6.478, -1.973, 3.74], [-3.239, 0.008, 3.74], [-6.478, 3.253, 3.74], [-4.857, 2.615, 4.662], [-4.857, 0.638, 4.662], [-11.334, -2.613, 4.648], [-1.617, 0.635, 4.663], [-8.093, -2.596, 4.678], [-11.336, 0.649, 4.662], [-4.864, -2.612, 4.673], [-8.099, 0.634, 4.68], [-1.594, -0.012, 6.516], [-4.853, -0.019, 6.515], [-11.313, 0.008, 6.52], [-8.122, 0.01, 6.556], [-11.319, -1.97, 6.504], [-4.843, 3.238, 6.54], [-8.074, -1.971, 6.552], [-4.873, -1.997, 6.556], [-3.222, 0.636, 7.421], [-6.476, 2.579, 7.431], [-3.2, 2.613, 7.437], [-6.462, 0.609, 7.446], [-9.7, -4.591, 7.459], [-9.71, -2.605, 7.44], [-9.737, 0.645, 7.498], [-6.485, -2.606, 7.542], [-3.193, -0.03, 9.248], [-12.872, 0.017, 9.305], [-6.515, -0.023, 9.311], [-9.75, -1.949, 9.278], [-6.462, 3.228, 9.302], [-3.138, 3.243, 9.314], [-9.741, 0.04, 9.402], [-6.476, -2.004, 9.455], [-4.808, 0.652, 10.167], [-4.799, 2.639, 10.173], [-1.595, 0.589, 10.236], [-8.092, 0.611, 10.2], [-8.061, 2.521, 10.306], [-11.361, 0.767, 10.366], [-11.267, -2.596, 10.372], [-8.204, -2.431, 10.406], [-1.374, -0.586, 12.065], [-5.0, 0.171, 12.262], [-11.301, 0.226, 12.468], [-10.03, -2.058, 12.575], [-7.761, -0.854, 12.754], [-6.823, 2.512, 12.839], [-2.679, 2.17, 13.039], [-3.088, -0.324, 14.129], [-0.558, 0.833, 14.209], [-5.529, -1.61, 14.35], [-7.914, -3.071, 14.272], [-5.5, 0.852, 15.274], [-10.19, -1.923, 15.213], [-3.945, 3.658, 15.18], [-8.851, 1.015, 14.86], [-2.343, 1.078, 16.372], [-7.2, -1.51, 16.396], [-7.014, 3.373, 16.382], [-11.827, 0.676, 16.38], [-4.61, 2.248, 17.37], [-9.466, -0.356, 17.19], [-7.066, 0.967, 17.623], [-2.163, 3.527, 17.68], [-9.403, 2.034, 18.518], [-4.562, 4.627, 18.549], [-4.773, -0.175, 18.589], [-9.591, -2.816, 18.502], [-6.368, 2.415, 19.785], [-11.314, -0.288, 19.882], [-7.88, -0.527, 19.668], [-2.893, 2.04, 19.769]]}}], "notes_on_the_results": {"notes": ["at electron barriers under 0.37 eV the Fermi level is inside r²SCAN's own conduction band, whose electrons may hold the barrier up", "the search could add or remove atoms at the chemical potentials given, as if from a reservoir, and the interface energy includes what that gained; had the two crystals been their only source, with pure elements left over, the same cells would give 1.10 J/m², or less if those elements reacted in turn"]}, "run_times": ["structure search with the learned potential PET-MAD, 3 runs (126 to 171 atoms): 744 to 975 s each on 16 vCPUs (AMD EPYC).", "r²SCAN relaxation in our DFT code, 3 runs (126 to 171 atoms): 183 to 623 s each on 16 vCPUs (AMD EPYC, Intel Xeon).", "r²SCAN single point in our DFT code (126 atoms): 722 s on 16 vCPUs (AMD EPYC).", "r²SCAN single point in our DFT code, 2 runs (139 to 171 atoms): 128 to 210 s each on 16 vCPUs (AMD EPYC)."]}